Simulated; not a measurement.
{"formula": "Rb4HBr2Cl", "space_group": "P2/m", "property": "effective masses", "method": {"name": "r²SCAN+rVV10 without spin–orbit coupling or phonons, as the bare bands' conductivity masses, averaged over each edge's carriers at 300 K", "program": "The DFT code and BoltzTraP2 26.3.1", "known_error": "We have no test on bands as narrow as its holes', whose masses depend strongly on the functional, and whose real carriers often hop as small polarons, while in our tests the electrons' masses of 12 semiconductors were 8% off HSE06's."}, "notes": ["A carrier's mass is the harmonic mean over directions.", "The distance to the next band is the least at one k-point, among the states within 0.1 eV of the edge.", "Values are capped at 50 mₑ. A heavier mass is only rough, and the interpolation's noise can make it far too light.", "Coordinates of k are in the reciprocal axes of the conventional cell.", "The remaining notes are on the crystal's structure and ground state.", "The gap in r²SCAN+rVV10 is typically 20 to 30% too narrow, by our tests."], "caution": "Some of these results are doubtful; see the notes after them.", "values": {"electron_mass_mₑ": 1.3, "electron_masses_by_direction_mₑ": {"along b": 0.64, "at 10° from [101]": 1.9, "at 10° from [10−1]": 3.6}, "electron_density_of_states_mass_mₑ": 2.5, "effective_density_of_conduction_states_at_300_K_per_cm3": 1e+20, "conduction_bottom_at": "zone-boundary point k = (0.5, 0, 0)", "distance_to_the_next_conduction_band_eV": 0.45, "hole_mass_mₑ": 9.5, "hole_masses_by_direction_mₑ": {"along b": 3.5, "at 6° from [10−1]": 46, "at 6° from [101]": "over 50"}, "hole_density_of_states_mass_mₑ": 11, "effective_density_of_valence_states_at_300_K_per_cm3": 8.6e+20, "valence_top_at": "zone-boundary point k = (0.5, 0.5, 0)", "distance_to_the_next_valence_band_eV": 1.59}, "structure": {"cell": {"a": 8.068, "b": 4.657, "c": 8.094, "beta": 109.32}, "sites": [["Rb", "2m", 0.2473, 0, 0.7692], ["Rb", "2n", 0.2347, 0.5, 0.2268], ["H", "1a", 0, 0, 0], ["Br", "1f", 0, 0.5, 0.5], ["Br", "1g", 0.5, 0, 0.5], ["Cl", "1e", 0.5, 0.5, 0]], "relaxed_in": "r²SCAN+rVV10", "starting_structure": "a calculated one from the Alexandria database"}, "ground_state": {"method": "r²SCAN+rVV10", "program": "dft", "energy_above_hull_meV_per_atom": 20, "magnetic_order": "none"}, "notes_on_the_results": {"notes": ["Holes, whose edge lies at the zone-boundary point k = (0.5, 0.5, 0): 3.45 mₑ along b, 45.8 at 6° from [10−1] and 240 at 6° from [101], with a harmonic mean of 9.49. Their density-of-states mass, with all bands and valleys, is 10.5 mₑ. At the edge's own wavevector, the next band lies 1.72 eV lower. Among the states within 0.1 eV of the edge, that vertical distance falls to about 1.59 eV.", "HSE06 puts the conduction bottom at Γ, so the electrons' masses may differ from these."]}, "run_times": {"this_property": ["r²SCAN+rVV10 single point with band energies, 5 runs (8 atoms, 32 k-points): from 7 s (bands at 63 k-points) to 17 s (bands at 287 k-points) on 16 vCPUs (Intel Xeon), summing to 55 s.", "BoltzTraP2, band interpolation and Boltzmann transport (8 atoms, 3 bands, 572 irreducible k-points): 4 s on 4 vCPUs (Intel Xeon).", "Together these used 15 vCPU-minutes."]}}